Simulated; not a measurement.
{"formula": "Pu2NiSb4", "space_group": "P-4m2", "property": "Bader charges", "method": {"name": "r²SCAN+rVV10, with Bader's analysis of the density", "program": "our DFT code", "known_error": "In our tests on over 100 crystals, our DFT code's and VASP's mean charges of an element differed by 0.01 e in the median, and by about 0.3 e at most, in perchlorates, where our DFT code's match a calculation with all the electrons."}, "notes": ["Sites are numbered by element in the order of the structure's list, and are given only where an element's atoms differ by 0.05 e or more.", "A Bader charge is not an oxidation state: in a salt it's usually smaller, and in an alloy it also counts how the atoms share the space.", "Our own script averages the atoms' charges, and gives any maximum of the density on a bond between two like atoms of a non-metal or metalloid to those atoms.", "Electrons between the atoms, as in an electride, count as an atom's unless the density has a maximum there.", "The values leave out spin–orbit coupling.", "The remaining notes are on the crystal's structure and ground state.", "A partly filled 5f shell has several states in r²SCAN, and a calculation can end in one that is up to 0.1 eV per atom above the lowest, with another gap and another ranking of the magnetic orders. In our tests, r²SCAN's volumes for metals with moments on plutonium ran from 6% too small to 10% too large.", "The ground state's moments on plutonium are the spins alone, without the orbital moments that spin–orbit coupling brings. The real moments on plutonium, and their order, may be quite different, and in many such metals they vanish.", "DFT can miss strong correlation in the 5f bands of plutonium, so the real states at the Fermi level may be quite different.", "r²SCAN+rVV10 can give a metal moments that are too large, or that the real one lacks, and can choose the wrong order."], "caution": "The crystal's structure or ground state is in some doubt; see the notes after the results.", "structure": {"cell": {"a": 4.32, "c": 9.26}, "sites": [["Pu", "2g", 0, 0.5, 0.2293], ["Ni", "1a", 0, 0, 0], ["Sb", "1c", 0.5, 0.5, 0.5], ["Sb", "1d", 0, 0, 0.5], ["Sb", "2g", 0, 0.5, 0.8631]], "relaxed_in": "r²SCAN+rVV10", "starting_structure": "a guess, made by putting other elements into another crystal's structure, and relaxing or resizing it with learned potentials"}, "values": {"mean_charges_e": {"Pu": 1.36, "Ni": -0.51, "Sb": -0.55}, "charges_of_unlike_sites_e": {"Sb1": -0.48, "Sb2": -0.42, "Sb3": -0.65}, "mean_basin_volumes_Å3": {"Pu": 21.5, "Ni": 14.5, "Sb": 28.8}}, "ground_state": {"method": "r²SCAN+rVV10", "program": "our DFT code", "energy_above_hull_meV_per_atom": 0, "magnetic_order": "antiferromagnetic"}, "notes_on_the_results": {"notes": ["The remaining notes are on the crystal's structure and ground state.", "Spin–orbit coupling takes the ground state's density of states at the Fermi level from 0.52 to 0.72 per eV per atom. So large a change may come from a sharp peak, and is then unreliable."]}, "run_times": {"this_property": ["Our DFT code, r²SCAN+rVV10 single point with Bader charges (14 atoms, 280 k-points, spin-polarised): 98 s on 16 vCPUs (Intel Xeon)."]}}